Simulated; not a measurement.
{"property": "the formation energy and dipole of a step, from a vicinal face", "crystal": "CoSi₂, in the fluorite structure", "terrace": "(111)", "step": "the open step along [11-2]", "vicinal_face": "(375)", "PBEsol_sizes_ang": {"terraces' width": 9.39, "step's period": 6.51, "step's height": 3.07}, "series": ["The open step along [11-2] on CoSi₂(111), by the terraces' width", "The open step along [11-2] between (111) terraces, on the (375) faces of fluorite crystals, by the crystal"], "method": "Plane-wave PAW DFT in VASP 6.6.1, in r²SCAN+rVV10, PBEsol, RPBE and LDA, with the datasets Si and Co (made for PBE), a cutoff of 400 eV and 0.3 eV of first-order Methfessel–Paxton smearing, from which the energies are extrapolated to none. In rVV10, b is 11.95. PBEsol relaxed the atoms, keeping their symmetry, until no force passed 0.010 eV/Å, with rough real-space projectors and 12 k-points in the whole zone. Each method's energy is a single point on that structure, stretched to the method's own bulk lattice, on 60 k-points in PBEsol and as dense a mesh in the others. Each slab's energy includes a small correction for the truncation of its Ewald sum. The runs have no spin. There is no spin–orbit, zero-point or thermal term. No reconstruction was tried, though some real faces and edges have one.", "definitions": "A vicinal face is a regular staircase of terraces and steps, each one layer high. The step's energy is the face's energy less that of its terraces, for each period or length of step, so it includes the steps' interaction at this spacing. The terraces' part is read from a straight line through the energies of relaxed flat slabs of 3 to 8 layers, whose single points have 867 k-points, at as many Co atoms for the area projected on the terrace. That fit, and the mean that gives the terrace's work function, weight the thicker slabs more. A layer is the three atomic planes Si–Co–Si, and the terrace ends in a whole one. The edge can end at different rows of atoms, and 3 such endings are given, from the lowest in PBEsol up. Each is the one that lacks fewest neighbours for its composition, of those in which each of the layer's planes ends in a whole row. Compositions that are off by 1.5 atoms or more in each period weren't tried, nor edges with a singly bonded atom. No edge with partly filled rows or swapped atoms was tried. An edge with more or less Si has an energy that depends on the chemical potentials. It's given midway between the limits that the pure elements set at 0 K, and at each limit, though other compounds may narrow that range. The dipole is the fall in the work function from the flat terrace's, times the face's area for each period of step and the vacuum's permittivity, and is positive with its positive end outward. Each slab was cut from the bulk crystal with a centre of inversion, so that its two faces are alike, and no atom is held. Lengths are in Å, and atoms are listed from the outermost in. Neighbours are those within 2.76 Å as cut. An atom's move and the mean change in its distances to them are from the slab as cut. Its d centre is the mean energy of its filled d states, relative to the Fermi level.", "known_errors": "This method missed our check against 13 measured step energies, some of which are free energies at high temperature. r²SCAN+rVV10's median error was 17% (PBEsol 11%, LDA 14%, RPBE 41%), within our mark of 20%, but only 61% of clearly different pairs came in the right order, where we asked for 80%. Its eight values on Cu, Ag, Pt and Pb were all within 20%, and two on TiN(100) within 31%. On Nb(110) it was five times the measured value, whose surface probably held oxygen. Its dipoles were 28% under the measured one on Cu(111), and 76% under on Pt(111). In PBEsol tests, steps' energies on Cu(111), Cu(100), Ru(0001), Mo(110) and Ir(111) stayed within ±1.5% in slabs 16 to 24 Å thick. Al's were up to 17% higher at 18 Å than at 24 Å with a denser k-mesh and wider smearing, and their dipoles were up to 3.5 times as large, or of the other sign. From 24 to 36 Å, four of Al's then stayed within ±3%, though their dipoles still moved by 10 to 28%. One on Ir(110) varied by ±9% from 18 to 30 Å, one on Pb(100) by ±10% from 18 to 24 Å, and one on Pb(111) by ±13% from 18 to 36 Å. On wide terraces of Cu and Ag, a k-mesh 1.7 times as dense each way moved them by 1 to 3%. Relaxing in each method moved those on Cu, Ru, Mo and TiN(100) by at most 0.5%. None of 13 steps found a lower structure when shaken in a cell twice as long.", "endings": [{"ending": "the first, in which the atom with fewest neighbours is Si, with 5, and each period has 1 more Si atom than the crystal and its terraces would have", "step_energy_meV_per_period": {"r²SCAN+rVV10": 1366, "PBEsol": 1340, "RPBE": 1205, "LDA": 1407}, "step_energy_meV_per_ang": {"r²SCAN+rVV10": 210.2, "PBEsol": 205.8, "RPBE": 182.7, "LDA": 217.3}, "agreement": "The methods agree on its sign, and their range is 15% of their mean.", "step_energy_at_the_Co-rich_limit_meV_per_period": {"r²SCAN+rVV10": 1690, "PBEsol": 1777, "RPBE": 1523, "LDA": 1869}, "step_energy_at_the_Si-rich_limit_meV_per_period": {"r²SCAN+rVV10": 1042, "PBEsol": 902, "RPBE": 887, "LDA": 945}, "changes_in_PBEsol's_energy_per_period_in_numerical_checks": {"a slab about 13 Å thick in place of 18": "-52 meV (4%)", "a k-mesh about 1.25 times as coarse each way": "+3 meV (0%)", "the two flat slabs of the nearest thicknesses in place of the line through all": "-20 meV (2%)"}, "trial_with_spin": "In r²SCAN+rVV10, on the relaxation's k-mesh and begun with 1 μB on each transition-metal atom, the thinner slab kept no moment over 0.05 μB.", "vicinal_face's_surface_energy_J_per_m2": {"r²SCAN+rVV10": 2.2, "PBEsol": 1.998, "RPBE": 1.574, "LDA": 2.086}, "vicinal_face's_work_function_eV": {"r²SCAN+rVV10": 5.08, "PBEsol": 4.97, "RPBE": 4.83, "LDA": 5.11}, "step_dipole_debye_per_period": {"r²SCAN+rVV10": 0.349, "PBEsol": 0.282, "RPBE": 0.275, "LDA": 0.272}, "change_in_PBEsol's_dipole_on_the_thinner_slab": "+0.030 debye (11%)", "in_PBEsol": {"missing_neighbours_per_period_beyond_the_terraces'": 4.0, "fall_in_the_step's_energy_by_relaxation_meV_per_period": 148, "slab": {"face": "(375)", "atoms": {"Si": 60, "Co": 29}, "thickness_in_the_terrace's_layers": 5.8, "cell_ang": [[6.508, 0.0, 0.0], [1.085, 9.881, 0.0], [0.0, 0.0, 29.8]], "upper_face's_atoms_that_lack_neighbours": ["Si at 6.43 5.01 23.60; 5 neighbours; moved by -0.08 +0.01 -0.20; bonds -3.4%", "Si at 3.28 3.23 23.08; 6 neighbours; moved by +0.03 +0.01 -0.13; bonds -1.8%", "Co at 4.30 5.27 23.00; 6 neighbours; moved by -0.04 +0.03 -0.06; bonds -1.6%; d centre -2.08 eV", "Si at 5.33 7.22 22.81; 6 neighbours; moved by -0.09 -0.05 -0.11; bonds -2.2%", "Si at 6.53 1.47 22.54; 6 neighbours; moved by +0.02 +0.04 -0.09; bonds -1.7%", "Co at 1.09 3.48 22.52; 7 neighbours; moved by +0.01 +0.03 +0.04; bonds -0.4%; d centre -2.23 eV", "Si at 2.14 5.53 22.33; 8 neighbours; moved by -0.03 +0.05 -0.01; bonds -0.6%", "Si at 4.34 9.53 22.04; 7 neighbours; moved by +0.00 +0.01 -0.01; bonds -0.5%", "Co at 4.35 1.63 21.93; 7 neighbours; moved by +0.02 -0.04 +0.03; bonds -0.6%; d centre -2.18 eV", "Si at 1.11 7.72 21.51; 8 neighbours; moved by +0.03 -0.01 +0.05; bonds +0.2%", "Co at 2.18 9.72 21.37; 7 neighbours; moved by +0.01 -0.04 +0.06; bonds -0.1%; d centre -2.15 eV"]}}}, {"ending": "the second, in which the atom with fewest neighbours is Si, with 5, and each period has no excess of either element", "step_energy_meV_per_period": {"r²SCAN+rVV10": 1830, "PBEsol": 1838, "RPBE": 1489, "LDA": 1944}, "step_energy_meV_per_ang": {"r²SCAN+rVV10": 281.6, "PBEsol": 282.4, "RPBE": 225.8, "LDA": 300.2}, "agreement": "The methods agree on its sign, and their range is 26% of their mean.", "changes_in_PBEsol's_energy_per_period_in_numerical_checks": {"a slab about 13 Å thick in place of 18": "-21 meV (1%)", "a k-mesh about 1.25 times as coarse each way": "+3 meV (0%)", "the two flat slabs of the nearest thicknesses in place of the line through all": "-20 meV (1%)"}, "trial_with_spin": "In r²SCAN+rVV10, on the relaxation's k-mesh and begun with 1 μB on each transition-metal atom, the thinner slab kept no moment over 0.05 μB.", "vicinal_face's_surface_energy_J_per_m2": {"r²SCAN+rVV10": 2.316, "PBEsol": 2.122, "RPBE": 1.643, "LDA": 2.221}, "vicinal_face's_work_function_eV": {"r²SCAN+rVV10": 5.01, "PBEsol": 4.92, "RPBE": 4.75, "LDA": 5.09}, "step_dipole_debye_per_period": {"r²SCAN+rVV10": 0.475, "PBEsol": 0.367, "RPBE": 0.421, "LDA": 0.314}, "change_in_PBEsol's_dipole_on_the_thinner_slab": "+0.046 debye (12%)", "in_PBEsol": {"missing_neighbours_per_period_beyond_the_terraces'": 4.0, "fall_in_the_step's_energy_by_relaxation_meV_per_period": 115, "slab": {"face": "(375)", "atoms": {"Si": 58, "Co": 29}, "thickness_in_the_terrace's_layers": 5.8, "cell_ang": [[6.508, 0.0, 0.0], [1.085, 9.881, 0.0], [0.0, 0.0, 28.6]], "upper_face's_atoms_that_lack_neighbours": ["Si at 3.22 3.25 22.44; 6 neighbours; moved by -0.04 +0.03 -0.17; bonds -2.7%", "Co at 4.32 5.26 22.41; 5 neighbours; moved by -0.02 +0.02 -0.06; bonds -1.7%; d centre -1.82 eV", "Si at 5.35 7.24 22.23; 5 neighbours; moved by -0.07 -0.02 -0.09; bonds -2.1%", "Co at 1.03 3.52 21.88; 6 neighbours; moved by -0.05 +0.06 +0.00; bonds -0.4%; d centre -1.97 eV", "Si at 6.51 1.46 21.87; 6 neighbours; moved by +0.00 +0.03 -0.15; bonds -2.2%", "Si at 2.21 5.47 21.68; 7 neighbours; moved by +0.04 -0.01 -0.05; bonds -1.7%", "Si at 4.35 9.51 21.44; 7 neighbours; moved by +0.01 -0.01 +0.00; bonds -0.3%", "Co at 4.32 1.65 21.32; 7 neighbours; moved by -0.02 -0.02 +0.03; bonds -0.3%; d centre -2.18 eV", "Si at 5.39 3.73 21.14; 9 neighbours; moved by -0.04 +0.03 -0.02; bonds -0.8%", "Si at 1.11 7.75 20.92; 8 neighbours; moved by +0.03 +0.01 +0.06; bonds +0.6%", "Co at 2.19 9.73 20.76; 7 neighbours; moved by +0.02 -0.03 +0.04; bonds -0.3%; d centre -2.20 eV"]}}}, {"ending": "the third, in which the atom with fewest neighbours is Co, with 4, and each period has 1 fewer Si atom than the crystal and its terraces would have", "step_energy_meV_per_period": {"r²SCAN+rVV10": 2236, "PBEsol": 2205, "RPBE": 1689, "LDA": 2345}, "step_energy_meV_per_ang": {"r²SCAN+rVV10": 344.0, "PBEsol": 338.8, "RPBE": 256.1, "LDA": 362.2}, "agreement": "The methods agree on its sign, and their range is 31% of their mean.", "step_energy_at_the_Co-rich_limit_meV_per_period": {"r²SCAN+rVV10": 1912, "PBEsol": 1767, "RPBE": 1371, "LDA": 1883}, "step_energy_at_the_Si-rich_limit_meV_per_period": {"r²SCAN+rVV10": 2560, "PBEsol": 2643, "RPBE": 2007, "LDA": 2807}, "changes_in_PBEsol's_energy_per_period_in_numerical_checks": {"a slab about 13 Å thick in place of 18": "-35 meV (2%)", "a k-mesh about 1.25 times as coarse each way": "+3 meV (0%)", "the two flat slabs of the nearest thicknesses in place of the line through all": "-48 meV (2%)"}, "trial_with_spin": "In r²SCAN+rVV10, on the relaxation's k-mesh and begun with 1 μB on each transition-metal atom, the thinner slab kept up to 0.09 μB on an atom, and changed in energy by +0 meV for each period of step, with its terrace and all that lies beneath.", "vicinal_face's_surface_energy_J_per_m2": {"r²SCAN+rVV10": 2.417, "PBEsol": 2.214, "RPBE": 1.691, "LDA": 2.322}, "vicinal_face's_work_function_eV": {"r²SCAN+rVV10": 4.78, "PBEsol": 4.7, "RPBE": 4.53, "LDA": 4.88}, "step_dipole_debye_per_period": {"r²SCAN+rVV10": 0.867, "PBEsol": 0.74, "RPBE": 0.802, "LDA": 0.667}, "change_in_PBEsol's_dipole_on_the_thinner_slab": "+0.042 debye (6%)", "in_PBEsol": {"missing_neighbours_per_period_beyond_the_terraces'": 4.0, "fall_in_the_step's_energy_by_relaxation_meV_per_period": 165, "slab": {"face": "(375)", "atoms": {"Co": 30, "Si": 58}, "thickness_in_the_terrace's_layers": 6.0, "cell_ang": [[6.508, 0.0, 0.0], [1.085, 9.881, 0.0], [0.0, 0.0, 29.2]], "upper_face's_atoms_that_lack_neighbours": ["Si at 4.87 4.21 22.98; 6 neighbours; moved by -0.01 +0.11 -0.22; bonds -3.3%", "Co at 5.95 6.16 22.89; 4 neighbours; moved by -0.01 +0.03 -0.16; bonds -2.9%; d centre -1.56 eV", "Si at 1.63 2.35 22.47; 6 neighbours; moved by +0.01 +0.03 -0.14; bonds -2.1%", "Co at 2.68 4.41 22.43; 6 neighbours; moved by -0.03 +0.07 -0.04; bonds -0.8%; d centre -1.99 eV", "Si at 3.80 6.37 22.26; 7 neighbours; moved by +0.01 +0.01 -0.07; bonds -1.6%", "Si at 4.89 0.55 21.95; 6 neighbours; moved by +0.01 +0.02 -0.09; bonds -1.7%", "Co at 5.95 2.57 21.91; 7 neighbours; moved by -0.01 +0.01 +0.02; bonds -0.3%; d centre -2.20 eV", "Si at 0.54 4.61 21.70; 9 neighbours; moved by +0.00 +0.03 -0.05; bonds -1.1%", "Si at 2.73 8.62 21.43; 7 neighbours; moved by +0.02 -0.01 -0.02; bonds -0.6%", "Co at 2.72 0.74 21.34; 7 neighbours; moved by +0.01 -0.03 +0.03; bonds -0.5%; d centre -2.19 eV", "Co at 7.06 8.82 20.79; 7 neighbours; moved by +0.01 -0.05 +0.07; bonds -0.1%; d centre -2.15 eV", "Si at 5.97 6.84 20.79; 9 neighbours; moved by +0.00 -0.01 -0.08; bonds -1.2%"]}}}], "terrace's_surface_energy_J_per_m2": {"r²SCAN+rVV10": 1.955, "PBEsol": 1.751, "RPBE": 1.348, "LDA": 1.822}, "terrace's_work_function_eV": {"r²SCAN+rVV10": 5.29, "PBEsol": 5.13, "RPBE": 4.99, "LDA": 5.27}, "crystal's_formation_energy_eV_per_formula_unit": {"r²SCAN+rVV10": -1.3, "PBEsol": -1.75, "RPBE": -1.27, "LDA": -1.85}, "bulk_lattices_ang": {"r²SCAN+rVV10": {"a": 5.307}, "PBEsol": {"a": 5.313}, "RPBE": {"a": 5.385}, "LDA": {"a": 5.287}}, "run_times": ["r²SCAN+rVV10 fit of a bulk lattice, in VASP, 3 runs (2 to 3 atoms): 133 to 2,502 s each on 16 vCPUs (AMD EPYC, Intel Xeon).", "PBEsol fit of a bulk lattice, in VASP, 3 runs (2 to 3 atoms): 43 to 775 s each on 16 vCPUs (AMD EPYC).", "RPBE fit of a bulk lattice, in VASP, 3 runs (2 to 3 atoms): 58 to 839 s each on 16 vCPUs (AMD EPYC).", "LDA fit of a bulk lattice, in VASP, 3 runs (2 to 3 atoms): 46 to 757 s each on 16 vCPUs (AMD EPYC).", "PBEsol relaxation of a slab, in VASP, 6 runs (63 to 89 atoms): 720 to 2,046 s each on 32 vCPUs (AMD EPYC).", "r²SCAN+rVV10 single point of a slab, in VASP, 7 runs (63 to 89 atoms): 520 to 12,944 s each on 32 vCPUs (AMD EPYC, Intel Xeon).", "PBEsol relaxation of a slab, in VASP, 6 runs (9 to 24 atoms): 141 to 1,016 s each on 16 vCPUs (AMD EPYC, Intel Xeon).", "r²SCAN+rVV10 single point of a slab, in VASP, 7 runs (9 to 24 atoms): 230 to 1,472 s each on 16 vCPUs (AMD EPYC, Intel Xeon).", "PBEsol single point of a slab, in VASP, 9 runs (63 to 89 atoms): 1,909 to 5,159 s each on 32 vCPUs (AMD EPYC, Intel Xeon).", "PBEsol single point of a slab, in VASP, 6 runs (9 to 24 atoms): 120 to 585 s each on 16 vCPUs (AMD EPYC, Intel Xeon).", "RPBE single point of a slab, in VASP, 3 runs (87 to 89 atoms): 3,255 to 6,107 s each on 32 vCPUs (AMD EPYC).", "RPBE single point of a slab, in VASP, 6 runs (9 to 24 atoms): 90 to 521 s each on 16 vCPUs (AMD EPYC, Intel Xeon).", "LDA single point of a slab, in VASP, 3 runs (87 to 89 atoms): 3,713 to 4,168 s each on 32 vCPUs (AMD EPYC, Intel Xeon).", "LDA single point of a slab, in VASP, 6 runs (9 to 24 atoms): 70 to 552 s each on 16 vCPUs (AMD EPYC, Intel Xeon)."]}